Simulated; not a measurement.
{"formula": "RbMnGaF6", "space_group": "P312", "property": "orbital make-up of the electronic states", "method": {"name": "r²SCAN+U (U = 1.7 eV on Mn), with Löwdin's projections of the states", "program": "our DFT code", "known_error": "In our tests on eleven compounds of Cr to Ni, VASP's U, which acts on other orbitals than our DFT code's, gave the d states 1 to 9 points more of the valence edge, in one made the lowest empty state another band's, and moved the d states' centre up by up to 0.4 eV and the anion's p down by up to 0.6 in the five where those were compared, while another choice of orbitals often changes a share by 10 to 60% of itself."}, "notes": ["Our DFT code projects the states on free atoms' orbitals, made orthogonal by Löwdin's method, and our own script averages over energy, so counts and shares are approximate.", "A shell's centre is the mean energy of the middle 80% of its filled states, over all its element's atoms, and its marks are the means around their 10% and 90% points. Its count includes its share of the bonds, so a formally empty shell has one too.", "What a shell has below the lowest energy that is counted, as in the 2s bands of N, O and F, is left out, so its count can be short.", "Energies are from the valence-band top, and states are counted down to −12 eV, or −17 for Rb 4p and Ga 4s. A shell may have gaps between its marks, so its centre is a mean and needn't be a level. Weight in a distant band can pull a mark far out, and the centre too.", "The U lowers the filled states of the shell that it acts on and raises the empty ones, so these figures depend on its size.", "The shares of the highest filled and the lowest empty state are means over any states that are degenerate with them. Those within 0.3 eV can differ, since a flatter band nearby can outweigh that state.", "These states are calculated without spin–orbit coupling, which would split Rb 4p.", "The remaining notes are on the crystal's structure and ground state.", "In our tests on five chlorides and bromides, the gap in r²SCAN with a U was up to 1.5 eV too narrow. We have tested no fluoride, whose gap may be several eV too narrow.", "r²SCAN+U can choose the wrong magnetic order, or give one to a crystal that really has none."], "caution": "Some of these results are doubtful; see the notes after them.", "structure": {"cell": {"a": 5.431, "c": 5.972}, "sites": [["Rb", "1a", 0, 0, 0], ["Mn", "1d", "1/3", "2/3", 0.5], ["Ga", "1f", "2/3", "1/3", 0.5], ["F", "6l", 0.3956, 0.0305, 0.6807]], "relaxed_in": "r²SCAN+U (U = 1.7 eV on Mn)", "starting_structure": "a calculated one from the Alexandria database"}, "values": {"filled_shells": {"Rb 4p": {"electrons_per_atom": 6.0, "centre_eV": -8.81, "lower_mark_eV": -8.9, "upper_mark_eV": -8.5}, "Mn 3d": {"electrons_per_atom": 5.1, "centre_eV": -1.56, "lower_mark_eV": -4.7, "upper_mark_eV": 0.0}, "Ga 4s": {"electrons_per_atom": 0.4, "centre_eV": -7.1, "lower_mark_eV": -7.2, "upper_mark_eV": -7.0}, "Ga 4p": {"electrons_per_atom": 0.5, "centre_eV": -5.36, "lower_mark_eV": -5.6, "upper_mark_eV": -4.3}, "F 2p": {"electrons_per_atom": 5.7, "centre_eV": -3.97, "lower_mark_eV": -5.7, "upper_mark_eV": -3.0}}, "shares_within_0.3_eV_of_the_valence_band_top_percent": {"Mn 3d": 69, "F 2p": 29, "the rest": 2}, "shares_within_0.3_eV_of_the_conduction_band_bottom_percent": {"Ga 4s": 12, "F 2p": 6, "Ga 4p": 1, "the rest": 81}, "shares_of_the_highest_filled_state_percent": {"Mn 3d": 68, "F 2p": 31, "the rest": 2}, "shares_of_the_lowest_empty_state_percent": {"Ga 4s": 11, "F 2p": 4, "the rest": 85}, "other_spins_edge_below_the_valence_band_top_eV": 2.95, "other_spins_edge_above_the_conduction_band_bottom_eV": 0.25, "top_and_bottom_have_opposite_spins": false}, "ground_state": {"method": "r²SCAN+U", "program": "our DFT code", "energy_above_hull_meV_per_atom": 11, "magnetic_order": "ferromagnetic", "kind_of_order_is_decided_in_this_method": false}, "notes_on_the_results": {"notes": ["The highest energy at which Rb 4p holds most of the states is −8.71 eV, and the next band begins 1.40 eV above that.", "The rest of the states lies in shells that aren't named, such as most elements' outer s, or in no orbital, as between the atoms. At the conduction-band bottom it is so large that the named shells are a poor description. Most metals' empty p shells aren't projected on, so their neighbours' counts and shares take in part of that weight.", "The remaining notes are on the crystal's structure and ground state.", "The magnetic order is undecided, since the lowest states are too close to rank with confidence.", "The gap depends on the order: in r²SCAN+U and on the same k-points, another state, with opposed spins and no net moment, has a gap that is 0.14 eV wider."]}, "run_times": {"this_property": ["Our DFT code, r²SCAN+U single point with density of states (9 atoms, 180 k-points, 1,440-point k-mesh for the density of states, spin-polarised): 59 s on 16 vCPUs (Intel Xeon)."]}}